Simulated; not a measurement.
{"step": "Rh(EtCp)(chd)* → Rh(cyclo[CH2CHCHCHCHCH])(EtCp)* + H*", "covered_by": "NH*, 14 in the cell, or 7.9 a nm²", "abbreviations": {"EtCp": "ethylcyclopentadienyl, C7H9", "chd": "1,3-cyclohexadiene, C6H8"}, "face": "Rh(211)", "about": "Part of a network of reactions for the thermal atomic layer deposition of Rh on itself. The slab was cut from the crystal at rev-vdW-DF2's lattice (a = 3.811 Å), and is 8.4 Å thick, with its lowest 50% of atoms held. It has (111) terraces three atoms wide, between (100) steps. In rev-vdW-DF2's tests of this slab with Cl, CO and an adatom, a finer k-mesh than the energies' moved an energy of adsorption by up to 0.02 eV (1.3%), a wider cell (where the site was the same) by 0.006 eV (0.4%), and more held layers by 0.03 eV (1.7%), where the percentages are of those energies' mean size. The clean slab has no moment in rev-vdW-DF2, but r²SCAN+rVV10 has a magnetic state that is 2 meV an atom lower, which isn't used.", "method": "Plane-wave PAW DFT in our DFT code. rev-vdW-DF2 made the structures and vibrations, from starts that learned potentials proposed, and r²SCAN+rVV10, optB88-vdW and RPBE are single points on those structures. optB88-vdW is close kin to rev-vdW-DF2, so their agreement shows little. RPBE has no dispersion, so it binds large fragments too weakly, to the slab and to each other. A star marks what is adsorbed. Energies are electronic, with no zero-point energy unless they say so. PET-MAD ran with D3 dispersion. The slab is Rh120, with its lowest 60 atoms held, in a cell of 1.78 nm² by 30 Å, with a dipole correction. Its k-mesh is 2×2 shifted for structures and 2×2 shifted for energies, which are extrapolated from a Gaussian smearing of 0.2 eV. Each energy had a search for lower electronic states. rev-vdW-DF2's also tested for a magnet, and the other methods have spin only where it found one. In a bond or a structure the slab's atoms are marked (s) and the layer's (l), and z is from the slab's highest atom under the layer alone. Atoms count as bonded within 1.22 times the sum of their covalent radii plus 0.1 Å, and hollows of different stacking aren't told apart. Wavenumbers are with the slab held still, so by the reduced mass the stretch of a bond to one of its atoms is too low, by up to about half where that atom is much the lighter. The layer is held still too, so the stretch of a heavy atom's bond to one of its light atoms can be several times too low. The layer's copies are spectators, and whatever the equation names is added to them. Every structure has that same count, which stay whole on the slab but are arranged anew, and its energy is taken against the layer alone, as its own search arranged it, which needn't be the lowest way. What is added can squeeze the spectators into the rest of a small cell, which can cost more than on a wide face at this coverage. Only a metal atom that is added, bare or in a complex, may bond to spectators, and not if one of its ligands is their like. Any other bond to one counts as another species, and so as another step. Whether such a layer would form, or last at a process's temperature, isn't tested here. Each reactant and product is at its lowest found, in a cell of its own with the whole layer. But Rh(EtCp)(chd)* was sought by landing the free molecule, so a lower form may lie behind a barrier. A path may pass through such a form, and the values still count from the given one.", "the_layer_alone_in_rev-vdW-DF2": {"copies_by_their_bonds": {"N to 3 Rh": 10, "N to 4 Rh": 4}}, "search": "The learned potential PET-MAD began 18 scans and 40 guesses with the bonds half made, tried tops in 64 further arrangements of the spectators, and refined the lowest. DFT tried 3 of its lowest paths, and a lower one may exist. Moves between sites, of the spectators too, are taken to be faster than the step.", "known_errors": ["Against 15 barriers of small molecules on Ru, Rh, Ir and NiAl, derived from measurements (three are those of functionals that match molecular beams, one of them RPBE), the mean absolute error was 0.41 eV (46% of the mean size) in rev-vdW-DF2, 0.50 (55%) in r²SCAN+rVV10, 0.35 (39%) in optB88-vdW and 0.16 (18%) in RPBE. On average rev-vdW-DF2 put the 7 from the gas 0.56 eV (77%) too low, the 5 splittings on the surface 0.29 eV (31%) too low and the 3 recombinations 0.28 eV (22%) too high. In rev-vdW-DF2, 29 differences between them of over 0.2 eV (0.87 on average) were 58% off, and 86% had the right sign. So rev-vdW-DF2 missed our pass mark (0.2 eV and 25%, with differences under 50% off and 85% right in sign). RPBE met it. Trends between faces are barely tested. No measured case had a halogen, a precursor or a large ligand, or was on Mo or a silicide.", "In all 26 whole reactions that were checked against tabulated enthalpies (of metal halides, carbonyls and RuO₄), all four methods put the way from the gaseous precursor to the film too far uphill, by a mean 1.6 to 1.9 eV a molecule (47% to 57% of the mean size). Their spread doesn't show this error, and how it's shared among the steps is unknown.", "That check is of clean faces. Among spectators only two values were checked, water's binding among O on Ru and CO's barrier to burning among O on Rh (with 0.44 of a layer, against the measured 0.5), and the mean absolute error was 0.18 eV (20% of the mean size) in rev-vdW-DF2, 0.33 (37%) in r²SCAN+rVV10, 0.18 (21%) in optB88-vdW and 0.27 (30%) in RPBE. These are too few for a pass.", "A lower arrangement may exist. A fragment that is no step's reactant has seldom had such a start.", "Of 161 random states and tops on covered faces, a search twice as long from another seed found one lower by over 0.1 eV for 29 (18%), by 1.12 eV at most, and only a higher one for 25. It found one for 1 of the 2 that had none.", "In 14 random cases with no spin in the narrower cells, VASP's r²SCAN+rVV10 gave the saddles' heights over their two ends within 0.008 eV of this program's on average (1.0% of their mean size), and 0.04 eV at worst."], "outcome": "The top is a saddle that was converged on DFT's forces, with a negative curvature along its mode. DFT relaxations from its two sides gave the structures before and after it. Those could stop at 0.05 eV/Å, so either may be a shelf and no true minimum.", "top_above_the_reactants_eV": {"covered": {"rev-vdW-DF2": 1.61, "r²SCAN+rVV10": 1.79, "optB88-vdW": 1.55, "RPBE": 1.42, "range": "0.37 eV, 23% of their mean size (0.24 eV without RPBE)"}, "clean": {"rev-vdW-DF2": 0.55, "r²SCAN+rVV10": 0.56, "optB88-vdW": 0.63, "RPBE": 0.62}}, "top_above_the_free_molecule_eV": {"covered": {"rev-vdW-DF2": 0.58, "r²SCAN+rVV10": 0.4, "optB88-vdW": 0.36, "RPBE": 2.24, "range": "1.88 eV, 210% of their mean size (0.22 eV without RPBE)", "signs": "agree"}, "clean": {"rev-vdW-DF2": -3.08, "r²SCAN+rVV10": -3.68, "optB88-vdW": -2.93, "RPBE": 0.18}}, "rise_of_the_top_from_the_clean_face_eV": {"rev-vdW-DF2": 3.66, "r²SCAN+rVV10": 4.08, "optB88-vdW": 3.29, "RPBE": 2.06, "range": "2.02 eV, 62% of their mean size (0.79 eV without RPBE)", "signs": "agree"}, "rates": {"about": "By transition-state theory, at kT/h over the highest in free energy of the top and the two sides, with no tunnelling, diffusion or count of equivalent paths. Where two fragments meet, a constant is per site, and is to be multiplied by both coverages. The adsorbate's atoms vibrate harmonically on a rigid slab, with imaginary modes and those under 50 cm⁻¹ raised to that, which understates the entropy of what is loosely bound. They leave out the layer's own vibrations and the entropy of its arrangements. The products apart have no energy here, so no rise to them is counted.", "°C": [200, 300, 400], "forward": {"rev-vdW-DF2_zero_point_change_to_the_top_eV": -0.16, "rev-vdW-DF2_prefactor_over_the_top_at_300_°C_per_s": "2.1e+12", "log10_rate_constant_per_s": {"rev-vdW-DF2": [-3.2, -0.5, 1.5], "r²SCAN+rVV10": [-5.1, -2.0, 0.2], "optB88-vdW": [-2.6, 0.1, 1.9], "RPBE": [-1.2, 1.2, 2.9], "range": [3.9, 3.2, 2.7], "range_without_RPBE": [2.5, 2.1, 1.7]}}, "from_the_gas": {"about": "Of an ideal gas that is trapped at every collision, and then either leaves or takes this step, on 15 sites a nm². It assumes a free way to where the path begins, which may be a ready hole in the layer, so the real chance may be orders of magnitude lower.", "collisions_per_site_and_s_at_10_Pa": [4900.0, 4400.0, 4100.0], "log10_chance_per_collision_if_the_way_in_is_free": {"rev-vdW-DF2": [-10.6, -9.6, -8.8], "r²SCAN+rVV10": [-8.7, -8.0, -7.5], "optB88-vdW": [-8.3, -7.7, -7.2], "RPBE": [-28.3, -24.2, -21.3], "range": [20.0, 16.5, 14.1], "range_without_RPBE": [2.3, 1.9, 1.6]}}}, "in_rev-vdW-DF2": {"apart": {"Rh(EtCp)(chd)*": "no bond to the slab"}, "along_the_path": {"before": {"eV_against_the_top_on_the_structures_mesh": -1.44, "parting_C27–H28_Å": 1.11, "bonded": "no bond to the slab"}, "top": {"eV_against_the_top_on_the_structures_mesh": 0.0, "parting_C27–H28_Å": 1.95, "bonded": "H to 1 Rh"}, "after": {"eV_against_the_top_on_the_structures_mesh": -0.02, "parting_C27–H28_Å": 2.32, "bonded": "H to 1 Rh"}}, "at_the_top": {"bonds_to_the_slab_Å": {"H28–Rh(s)": [1.6]}, "own_bonds_Å": {"C2–C6": 1.53, "Rh1–C9": 2.26, "C6–C9": 1.5, "Rh1–C10": 2.27, "C9–C10": 1.44, "Rh1–C12": 2.24, "C10–C12": 1.44, "Rh1–C14": 2.25, "C12–C14": 1.43, "Rh1–C16": 2.24, "C9–C16": 1.44, "C14–C16": 1.43, "Rh1–C18": 2.16, "Rh1–C20": 2.07, "C18–C20": 1.43, "Rh1–C22": 2.19, "C20–C22": 1.43, "C22–C24": 1.52, "C24–C27": 1.5, "C18–C30": 1.44, "C27–C30": 1.38}, "bader_charge_e": -0.12, "bader_charges_e": {"Rh1": 0.38, "C2": 0.03, "C6": 0.05, "C9": -0.08, "C10": -0.13, "C12": -0.11, "C14": -0.08, "C16": -0.09, "C18": -0.09, "C20": -0.09, "C22": -0.1, "C24": 0.04, "C27": -0.05, "C30": -0.04}, "work_function_eV": {"the_layer_alone": 3.48, "with_it": 3.48}, "wavenumbers_cm-1": "104i 26 33 41 48 72 82 88 100 130 149 169 222 226 259 293 301 323 350 367 414 449 532 545 553 566 606 619 625 637 761 779 782 790 804 813 825 833 851 857 871 881 891 931 945 966 973 978 1011 1039 1042 1050 1053 1078 1100 1132 1160 1201 1214 1264 1284 1303 1304 1343 1350 1361 1382 1385 1395 1404 1414 1424 1439 1452 1458 1500 1741 2831 2836 2855 2922 2935 2997 3001 3036 3050 3066 3069 3070 3085 3120 3131 3147", "to_the_nearest_spectators_Å": ["H11–H(l) 1.97", "H7–H(l) 2.31", "H28–H(l) 2.37"], "structure_Å": "Rh1 0.00 0.00 4.19; C2 -2.45 2.99 3.52; H3 -3.06 2.92 4.43; H4 -1.42 3.20 3.84; H5 -2.83 3.85 2.94; C6 -2.53 1.72 2.68; H7 -1.97 1.88 1.74; H8 -3.58 1.56 2.36; C9 -2.05 0.46 3.35; C10 -1.55 -0.72 2.70; H11 -1.38 -0.85 1.63; C12 -1.34 -1.73 3.70; H13 -0.98 -2.74 3.51; C14 -1.74 -1.20 4.96; H15 -1.72 -1.73 5.91; C16 -2.16 0.15 4.76; H17 -2.52 0.83 5.53; C18 1.78 -0.38 5.35; H19 1.72 -1.16 6.11; C20 1.22 0.91 5.60; H21 0.74 1.17 6.55; C22 1.24 1.78 4.46; H23 0.71 2.74 4.55; C24 2.49 1.84 3.59; H25 2.24 2.23 2.59; H26 3.21 2.58 4.01; C27 3.15 0.50 3.48; H28 2.63 -0.03 1.68; H29 4.09 0.41 2.93; C30 2.72 -0.55 4.26; H31 3.16 -1.54 4.13; Rh(s) 2.02 -0.06 0.20; H(l) -2.60 0.36 0.65; H(l) -0.40 3.57 1.66; H(l) 4.58 -0.99 0.73"}}, "notes": ["Rh(EtCp)(chd)* is bound differently on the clean face (Rh to 5 Rh; C to 1 Rh (×4); C to 2 Rh), so the two faces' values are of unlike states.", "The two faces' tops are bound in unlike ways, so their difference includes a change of path.", "In RPBE the reactant lies above the free molecule at this structure, so barriers and rates from that state mean little there."], "doubts": ["Some of these results are doubtful; see the notes after them."], "notes_on_the_results": {"doubts": ["Rh(EtCp)(chd)* on the clean face has a ring that lies on the slab, and holds its Rh by only one carbon, so it's well on the way to splitting."]}, "run_times": ["a search for a fragment's layers with the learned potential PET-MAD (200 atoms): 6,459 s on 16 vCPUs (Intel Xeon).", "anneals by molecular dynamics, and relaxations with a learned potential, and not DFT (148 atoms): 104 s on one shared H100.", "relaxations with a learned potential, and not DFT (148 atoms): 1 s on one shared H100.", "rev-vdW-DF2 relaxation of a slab in our DFT code, 4 runs (148 atoms): 178 to 219 s each on 16 vCPUs (AMD EPYC).", "rev-vdW-DF2 single point on a slab in our DFT code, with a search for lower electronic states, 4 runs (148 to 179 atoms): 140 to 2,606 s each on 16 vCPUs (AMD EPYC, Intel Xeon).", "a search for a fragment's poses with the learned potential PET-MAD (151 atoms): 2,870 s on 16 vCPUs (Intel Xeon).", "a search for a step's saddles with the learned potential PET-MAD, 2 runs (151 to 179 atoms): 1,900 to 3,382 s each on 16 vCPUs (AMD EPYC, Intel Xeon).", "a search for a fragment's poses among spectators with the learned potential PET-MAD (179 atoms): 3,174 s on 16 vCPUs (Intel Xeon).", "rev-vdW-DF2 search for a saddle and its ends in our DFT code, with the learned potential PET-MAD choosing the steps (179 atoms): 6,452 s on 16 vCPUs (Intel Xeon).", "r²SCAN+rVV10 single point on a slab in our DFT code, with a search for lower electronic states, 2 runs (148 to 179 atoms): 606 to 675 s each on 16 vCPUs (Intel Xeon).", "optB88-vdW single point on a slab in our DFT code, with a search for lower electronic states, 2 runs (148 to 179 atoms): 151 to 209 s each on 16 vCPUs (AMD EPYC, Intel Xeon).", "RPBE single point on a slab in our DFT code, with a search for lower electronic states, 2 runs (148 to 179 atoms): 240 to 284 s each on 16 vCPUs (Intel Xeon).", "rev-vdW-DF2 force constants of an adsorbate by finite differences in our DFT code, 6 runs (179 atoms): 1,891 to 4,916 s each on 16 vCPUs (AMD EPYC, Intel Xeon)."]}